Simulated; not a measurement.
{"formula": "CsHg2VCl8", "space_group": "P-1", "property": "effective masses", "method": {"name": "r²SCAN+rVV10 without spin–orbit coupling or phonons, as the bare bands' conductivity masses, averaged over each edge's carriers at 300 K", "program": "The DFT code and BoltzTraP2 26.3.1"}, "notes": ["A carrier's mass is the harmonic mean over directions.", "The distance to the next band is the least at one k-point, among the states within 0.1 eV of the edge.", "The moments are held in their order, which a real crystal may have lost at 300 K. Another order, even of nearly the same energy, can halve or double a heavy mass.", "Values are capped at 50 mₑ. A heavier mass is only rough, and the interpolation's noise can make it far too light.", "The remaining notes are on the crystal's structure and ground state.", "Without a U, the gap in r²SCAN+rVV10 of a compound with moments on an open d shell can be several times too narrow.", "r²SCAN+rVV10 can choose the wrong magnetic order, or give one to a crystal that really has none."], "caution": "Some of these results are doubtful; see the notes after them.", "values": {"electron_mass_mₑ": "over 50", "electron_masses_by_direction_mₑ": {"at 17° from b": "over 50", "at 27° from the normal to the bc plane": "over 50", "at 19° from [101]": "over 50"}, "electron_density_of_states_mass_mₑ": 19, "effective_density_of_conduction_states_at_300_K_per_cm3": 2e+21, "distance_to_the_next_conduction_band_of_its_spin_eV": 0.81, "hole_mass_mₑ": 24, "hole_masses_by_direction_mₑ": {"at 12° from [110]": 17, "at 11° from [1−10]": 19, "at 9° from the normal to the ab plane": "over 50"}, "hole_density_of_states_mass_mₑ": 8.9, "effective_density_of_valence_states_at_300_K_per_cm3": 6.6e+20, "distance_to_the_next_valence_band_of_its_spin_eV": 0.07}, "structure": {"cell": {"a": 6.389, "b": 6.755, "c": 8.061, "alpha": 79.4, "beta": 83.34, "gamma": 86.97}, "sites": [["Cs", "1a", 0, 0, 0], ["Hg", "2i", 0.5018, 0.5318, 0.2354], ["V", "1g", 0, 0.5, 0.5], ["Cl", "2i", 0.0736, 0.5455, 0.7735], ["Cl", "2i", 0.1825, 0.7896, 0.3773], ["Cl", "2i", 0.3246, 0.2948, 0.4769], ["Cl", "2i", 0.4724, 0.2347, 1.0358]], "relaxed_in": "r²SCAN+rVV10", "starting_structure": "a calculated one from the Alexandria database"}, "ground_state": {"method": "r²SCAN+rVV10", "program": "dft", "energy_above_hull_meV_per_atom": 39, "magnetic_order": "antiferromagnetic"}, "notes_on_the_results": {"notes": ["Electrons: 470 mₑ at 17° from b, 810 at 27° from the normal to the bc plane and 1200 at 19° from [101], with a harmonic mean of 710. Their density-of-states mass, with all bands and valleys, is 18.5 mₑ. At the edge's own wavevector, the next band of its spin lies 1.13 eV higher. Among the states within 0.1 eV of the edge, that vertical distance falls to about 0.81 eV.", "Holes: 17.4 mₑ at 12° from [110], 18.9 at 11° from [1−10] and 79 at 9° from the normal to the ab plane, with a harmonic mean of 24.4. Their density-of-states mass, with all bands and valleys, is 8.87 mₑ. At the edge's own wavevector, the next band of its spin lies 0.17 eV lower. Among the states within 0.1 eV of the edge, that vertical distance falls to about 0.07 eV.", "The gap of these bands, 1.07 eV, is well under HSE06's, 3.01, but HSE06 can overstate the gaps of such compounds, so either may be the nearer.", "The magnetic cell is twice as large as the crystal's primitive cell. That folds the bands, so the next band can be the same one, brought from another wavevector.", "The remaining notes are on the crystal's structure and ground state.", "The crystal's relaxation moved far from the starting structure."], "on_the_method": {"known_error": "We have no test on magnets or on bands as narrow as its electrons' and holes', whose masses depend strongly on the functional, and whose real carriers often hop as small polarons."}}, "run_times": {"this_property": ["r²SCAN+rVV10 single point with band energies, 4 runs (24 atoms, 60 k-points, spin-polarised): from 74 s (bands at 47 k-points) to 3.5 min (bands at 320 k-points) on 16 vCPUs (Intel Xeon), summing to 9.0 min.", "BoltzTraP2, band interpolation and Boltzmann transport (24 atoms, 6 bands, 53 irreducible k-points): 4 s on 4 vCPUs (Intel Xeon).", "Together these used 2.4 vCPU-hours."]}}